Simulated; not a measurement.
{"formula": "Cr2Ni3Pt4", "space_group": "C2/m", "property": "altermagnetism and spin splitting", "method": {"name": "r²SCAN", "program": "dft", "known_error": "Its classing of a given order agreed with a second analysis for all 137 antiferromagnets in our tests, so it is as sure as the calculated order and structure."}, "notes": ["The values leave out spin–orbit coupling.", "The remaining notes are on the crystal's structure and ground state.", "r²SCAN puts the magnetic metals Cr, Fe and Co too low in energy beside many of their compounds, so one that has been made can seem unstable, most of all where that element is among its competing phases.", "r²SCAN can give a metal moments that are too large, or that the real one lacks, and can choose the wrong order."], "values": {"is_altermagnet": false, "largest_spin_moment_within_a_sphere_μB": 2.8}, "structure": {"cell": {"a": 8.356, "b": 3.798, "c": 7.934, "beta": 107.94}, "sites": [["Cr", "4i", 0.3275, 0, 0.7715], ["Ni", "2a", 0, 0, 0], ["Ni", "4i", 0.3366, 0, 0.4516], ["Pt", "4i", 0.0106, 0, 0.3364], ["Pt", "4i", 0.3357, 0, 0.1112]], "relaxed_in": "r²SCAN", "starting_structure": "a calculated one from the Alexandria database"}, "ground_state": {"method": "r²SCAN", "program": "dft", "energy_above_hull_meV_per_atom": 53, "magnetic_order": "antiferromagnetic"}, "notes_on_the_results": {"notes": ["In the calculated order, spins are parallel out to 2.71 Å, and opposed in all of the Cr–Ni1 pairs at 3.72 Å and in none of the Cr–Cr pairs at 3.80 Å. That leaves out the Ni atoms with smaller moments. An element's sites are numbered as they come in the structure. The real crystal's pattern can be another.", "It isn't an altermagnet, since a translation takes one spin's atoms to the other's, which makes the two spins' bands the same at every k-point. None of the orders that were searched is one."]}}